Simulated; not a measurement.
{"formula": "EuNi9Ge4", "space_group": "I4/mcm", "property": "Bader charges", "method": {"name": "r²SCAN, with Bader's analysis of the density", "program": "our DFT code", "known_error": "In our tests on over 100 crystals, our DFT code's and VASP's mean charges of an element differed by 0.01 e in the median, and by about 0.3 e at most, in perchlorates, where our DFT code's match a calculation with all the electrons."}, "notes": ["A Bader charge is not an oxidation state: in a salt it's usually smaller, and in an alloy it also counts how the atoms share the space.", "Our own script averages the atoms' charges, and gives any maximum of the density on a bond between two like atoms of a non-metal or metalloid to those atoms.", "Electrons between the atoms, as in an electride, count as an atom's unless the density has a maximum there.", "The remaining notes are on the crystal's structure and ground state.", "r²SCAN puts Eu's filled 4f levels too high, which narrows the gap of a compound of divalent Eu or closes it, and its volume can be 5% too small. It also binds trivalent Eu too weakly, by about 0.6 eV for each Eu atom beyond its usual error, in our test against measurement.", "r²SCAN can choose the wrong magnetic order in a metal."], "structure": {"cell": {"a": 7.891, "c": 11.669}, "sites": [["Eu", "4a", 0, 0, 0.25], ["Ni", "4d", 0, 0.5, 0], ["Ni", "16k", 0.0675, 0.2044, 0], ["Ni", "16l", 0.1233, 0.6233, 0.3192], ["Ge", "16l", 0.1741, 0.6741, 0.1221]], "relaxed_in": "r²SCAN", "starting_structure": "a calculated one from the Materials Project"}, "values": {"mean_charges_e": {"Eu": 1.43, "Ni": -0.16, "Ge": 0.01}, "mean_basin_volumes_Å3": {"Eu": 18.0, "Ni": 11.9, "Ge": 14.2}}, "ground_state": {"method": "r²SCAN", "program": "our DFT code", "energy_above_hull_meV_per_atom": 7, "magnetic_order": "antiferromagnetic"}, "run_times": {"this_property": ["Our DFT code, r²SCAN single point with Bader charges, with its SCF unconverged (56 atoms, 150 k-points, spin-polarised): 10 min on 16 vCPUs (AMD EPYC).", "Our DFT code, r²SCAN single point with Bader charges (56 atoms, 150 k-points, spin-polarised): 49 min on 32 vCPUs (Intel Xeon).", "Together these used 29 vCPU-hours."]}}